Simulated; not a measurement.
{"formula": "Sr3MgPdO6", "space_group": "R-3c", "property": "Seebeck coefficient against doping and temperature", "of": {"carriers": "electrons"}, "method": {"name": "Boltzmann equation at a constant relaxation time, on r²SCAN's bands with spin–orbit coupling", "program": "The DFT code and BoltzTraP2 26.3.1", "known_error": "In our only tests with gaps over 1 eV in r²SCAN, on three oxides and TiCoSb, whose gaps reach 2.2 eV, it fell short of all 14 measured coefficients, typically by a third."}, "notes": ["BoltzTraP2 interpolated the bands from 66 k-points that symmetry leaves distinct, and misses further points near the edges by about 1 meV.", "Each mass is that of one parabolic band with as many electrons and the same conductivity or Seebeck coefficient.", "The values without an axis are for grains of all orientations side by side.", "While one sign of carrier conducts, the coefficient depends on how the relaxation time changes with energy, and not on its length. The second set of values has scattering in proportion to the density of states, which in doped crystals missed measurements by more, nearly always falling short, and sometimes had the wrong sign.", "Doping only moves the Fermi level in the static crystal's bands, which is crude at 10²¹ per cm³. Phonon drag and polarons are left out, and whether the crystal can be so doped or so heated isn't calculated.", "The remaining notes are on the crystal's structure and ground state.", "In our tests on compounds of Rh, Ir, Pd, Pt or Au with oxygen or a halogen, the gap in r²SCAN was typically 30 to 50% narrower than HSE06's, which may itself be too wide."], "caution": "Some of these results are doubtful; see the notes after them.", "values": {"net_doping_per_cm3": [1e+18, 1e+19, 1e+20, 1e+21], "seebeck_coefficient_microvolt_per_K": {"300 K": [-832, -633, -435, -239], "600 K": [-873, -674, -476, -276], "900 K": [-884, -686, -487, -286]}, "seebeck_coefficient_with_scattering_by_density_of_states_microvolt_per_K": {"300 K": [-799, -601, -405, -227], "600 K": [-882, -684, -485, -288], "900 K": [-896, -697, -499, -299]}, "seebeck_coefficient_by_axis_microvolt_per_K": {"a": {"300 K": [-829, -631, -432, -234], "600 K": [-867, -669, -470, -270], "900 K": [-879, -680, -482, -281]}, "c": {"300 K": [-837, -639, -441, -248], "600 K": [-884, -685, -487, -287], "900 K": [-893, -695, -496, -296]}}, "conductivity_over_relaxation_time_1e18_per_ohm_m_s": {"300 K": [0.0036, 0.036, 0.36, 3.5], "600 K": [0.003, 0.03, 0.3, 2.9], "900 K": [0.0026, 0.026, 0.25, 2.5]}, "conductivity_over_relaxation_time_by_axis_1e18_per_ohm_m_s": {"a": {"300 K": [0.0037, 0.037, 0.37, 3.6], "600 K": [0.0029, 0.029, 0.29, 2.9], "900 K": [0.0024, 0.024, 0.24, 2.4]}, "c": {"300 K": [0.0035, 0.035, 0.35, 3.4], "600 K": [0.0031, 0.031, 0.31, 3.1], "900 K": [0.0028, 0.028, 0.28, 2.7]}}, "fermi_level_above_the_conduction_band_bottom_eV": {"300 K": [-0.19, -0.13, -0.07, 0.0], "600 K": [-0.42, -0.31, -0.19, -0.06], "900 K": [-0.67, -0.49, -0.31, -0.13]}, "conductivity_mass_in_electron_masses": {"300 K": [7.8, 7.8, 7.8, 8.1], "600 K": [9.4, 9.4, 9.4, 9.6], "900 K": [11, 11, 11, 11]}, "seebeck_mass_in_electron_masses": {"300 K": [14, 14, 14, 13], "600 K": [9.4, 9.4, 9.4, 9.1], "900 K": [6.9, 6.9, 6.8, 6.6]}, "highest_power_factor_over_relaxation_time_1e10_W_per_m_K2_s": {"300 K": 20, "600 K": 22, "900 K": 21}, "doping_at_that_power_factor_per_cm3": {"300 K": 1e+21, "600 K": 1e+21, "900 K": 1e+21}, "seebeck_coefficient_at_that_power_factor_microvolt_per_K": {"300 K": -239, "600 K": -276, "900 K": -286}, "gap_of_these_bands_eV": 2.62}, "structure": {"cell": {"a": 9.635, "c": 11.014}, "sites": [["Sr", "18e", 0.3667, 0, 0.25], ["Mg", "6a", 0, 0, 0.25], ["Pd", "6b", 0, 0, 0], ["O", "36f", 0.0218, 0.1726, 0.3851]], "relaxed_in": "r²SCAN", "starting_structure": "a guess, made by putting other elements into another crystal's structure, and relaxing or resizing it with learned potentials"}, "ground_state": {"method": "r²SCAN", "program": "dft", "energy_above_hull_meV_per_atom": 0, "magnetic_order": "none"}, "notes_on_the_results": {"notes": ["The electrons are so heavy that they may hop rather than move in bands, which the calculation assumes.", "The bands have a gap of 2.62 eV, against a gap of 2.64 eV without spin–orbit coupling.", "Within 0.3 eV of their bottom, the conduction bands have minima at Γ (one valley), at the zone-boundary point k = (0.5, 0, 0.5) (one valley, 0.02 eV higher) and at Γ (one valley, shared by 2 bands, 0.05 eV higher). Here k is in the reciprocal axes of the conventional cell. Valleys with a barrier of under 15 meV between them count as one.", "The highest power factor is sought among the dopings of 10¹⁷ to 10²¹ per cm³ that give the coefficient the carriers' own sign, and leave the Fermi level within 0.5 eV of the gap. At 300, 600 and 900 K it is still rising at one of those limits."]}, "run_times": {"this_property": ["r²SCAN+SOC single point with band energies, 2 runs (22 atoms, 32 k-points): 25 s (bands at 23 k-points) and 29 s (bands at 75 k-points) on 16 vCPUs.", "BoltzTraP2, band interpolation and Boltzmann transport (22 atoms, 21 bands, 66 irreducible k-points): 4 s on 4 vCPUs (Intel Xeon).", "BoltzTraP2, band interpolation and search for valleys (22 atoms, 21 bands, 66 irreducible k-points): 2 s on 4 vCPUs (Intel Xeon).", "Together these used 15 vCPU-minutes."]}}